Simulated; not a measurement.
{"formula": "ScHf2Al3", "space_group": "Imma", "property": "magnetic ground state among collinear orders", "method": {"name": "r²SCAN", "program": "dft", "known_error": "On metals with no moment on V to Ni or in an f shell in our tests, it told rightly whether a magnet has a net moment or is an antiferromagnet in 4 of 7, gave moments to 7 of 18 that have no magnetic order, and made weak magnets' moments several times too large. Its competing phases and elements may have used any of our builds. Put on one zero, their energies agreed within 0.13 meV per atom in nine of ten, but about one magnetic run in fifty ended in another state."}, "notes": ["The moments are spins alone, and a site's is that within a sphere whose radius is about 0.4 of its atom's shortest bond.", "A label such as Hf1 counts that element's sites, in the structure's order.", "The values with spin–orbit coupling rest on a further run, with no atom moved and the spins started along c. All the others leave it out.", "The polarisation is averaged over about 0.1 eV."], "caution": "Some of these results are doubtful; see the notes after them.", "values": {"magnetic_order": "ferromagnetic", "kind_of_order_is_decided_in_this_method": true, "net_moment_μB_per_formula_unit": 0.58, "magnetisation_T": 0.06, "site_moments_μB": {"Sc": 0.27, "Hf1": 0.12}, "spin_polarisation_at_fermi_level_percent": 12, "with_spin_orbit": {"sizes_of_spin_moments_μB": {"Sc": 0.27}, "net_spin_moment_μB_per_formula_unit": 0.56}, "without_it_on_the_same_k_points": {"sizes_of_spin_moments_μB": {"Sc": 0.27}, "net_spin_moment_μB_per_formula_unit": 0.57}, "list_of_orders": [{"order": "no moments", "energy_meV_per_magnetic_atom": 0.0}, {"order": "parallel spins", "energy_meV_per_magnetic_atom": 0}, {"order": "spins opposed in all of the Sc–Sc pairs at 5.96 Å", "energy_meV_per_magnetic_atom": 4.7}, {"order": "spins opposed in half of the Sc–Sc pairs at 5.96 Å", "energy_meV_per_magnetic_atom": 7.3}]}, "structure": {"cell": {"a": 4.253, "b": 8.323, "c": 12.745}, "sites": [["Sc", "4e", 0, 0.25, 0.1672], ["Hf", "4e", 0, 0.25, 0.5006], ["Hf", "4e", 0, 0.25, 0.8329], ["Al", "4a", 0, 0, 0], ["Al", "8h", 0, 0.003, 0.6649]], "relaxed_in": "r²SCAN", "starting_structure": "a calculated one from the Alexandria database"}, "ground_state": {"method": "r²SCAN", "program": "dft", "energy_above_hull_meV_per_atom": 71}, "notes_on_the_results": {"notes": ["By their coarse meshes of k-points, the list's energies can be several meV off.", "DFT often gives a metal weak moments that the real one lacks, so this one's may not be real.", "This is the lowest state found from ten collinear starts. The list's distances and energies, per Sc, are from rougher runs with fewer k-points, on the structure relaxed from parallel spins. With the two compared states relaxed and with the full k-points, the best other state lies 5.2 meV per Sc higher."]}}